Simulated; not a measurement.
{"formula": "Pb2PoI2", "space_group": "R-3m", "property": "spin–orbit splittings at the band edges", "method": {"name": "r²SCAN with spin–orbit coupling", "program": "dft", "known_error": "In our tests on 11 semiconductors with no atom heavier than tellurium, r²SCAN's split-off energies were typically 5% under the measured ones (in Carrier and Wei, arXiv:cond-mat/0403409), while its gaps are usually too narrow, and its spin splittings have had only one test against measurement (Sakano et al., arXiv:1205.3005)."}, "notes": ["The bands, and so the gap, were made self-consistent with spin–orbit coupling, with no atom moved.", "The crystal has an inversion, which with time reversal keeps every level twofold, so no band's spins are split.", "The remaining notes are on the crystal's structure and ground state.", "Nearly all the compounds of Po from which the hull is built are copies of like elements' compounds, so a missing competing phase is likelier than usual.", "The ground state's two gaps alone don't show whether spin–orbit coupling has inverted the bands.", "Without spin–orbit coupling, the gap in r²SCAN+rVV10 of a compound of Pb, Bi or Po can be far wider than the real one, as it is in PbTe and Bi₂Te₃.", "With spin–orbit coupling a gap in r²SCAN+rVV10 is usually too narrow, unless the bands are inverted, so it needn't be nearer the real one than the gap without."], "caution": "Some of these results are doubtful; see the notes after them.", "values": {"r²SCAN_gap_without_the_coupling_eV": 1.56, "r²SCAN_gap_with_the_coupling_eV": 0.44, "valence_top_at": "Γ", "conduction_bottom_at": "Γ", "valence_spin_splitting_meV": 0, "valence_spin_splitting_coefficient_α_eV_Å": 0, "conduction_spin_splitting_meV": 0, "conduction_spin_splitting_coefficient_α_eV_Å": 0}, "structure": {"cell": {"a": 4.622, "c": 32.485}, "sites": [["Pb", "6c", 0, 0, 0.3934], ["Po", "3a", 0, 0, 0], ["I", "6c", 0, 0, 0.2164]], "relaxed_in": "r²SCAN+rVV10", "starting_structure": "a guess, made by putting other elements into another crystal's structure, with its cell estimated from like compounds, by learned potentials and a fit to DFT's volumes"}, "ground_state": {"method": "r²SCAN+rVV10", "program": "dft", "energy_above_hull_meV_per_atom": 17, "magnetic_order": "none"}, "notes_on_the_results": {"notes": ["In so narrow a gap the coupling may have inverted the bands, which this calculation doesn't check.", "Without the coupling, the valence edge at Γ has three levels within 501 meV. With it, the second pair of levels there lies 235 meV lower than the first, and the third 1.24 eV lower. The closest fit to one threefold level has a split-off energy of 1.06 eV. That doesn't count as a value, since levels so far apart may be unrelated, and fit by chance.", "Without the coupling, the conduction edge at Γ has three levels within 833 meV. With it, the second pair of levels there lies 1.16 eV higher than the first, and the third 1.41 eV higher. The closest fit to one threefold level has a split-off energy of 1.01 eV. That doesn't count as a value, since levels so far apart may be unrelated, and fit by chance."]}, "run_times": {"this_property": ["r²SCAN single point, 2 runs (5 atoms): 6 s (50 k-points) and 25 s (242 k-points) on 4 vCPUs (Intel Xeon).", "r²SCAN single point with band energies, 2 runs (5 atoms, 50 k-points): 9 s (bands at 14 k-points) and 14 s (bands at 56 k-points) on 4 vCPUs (Intel Xeon).", "r²SCAN+SOC single point with band energies (5 atoms, 50 k-points, with a search for the band edges over many further k-points): 59 s on 16 vCPUs (Intel Xeon).", "Together these used 19 vCPU-minutes."]}}